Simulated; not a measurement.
{"formula": "NaHg2F8", "space_group": "C2/m", "property": "plasma frequency and Fermi velocity", "method": {"name": "r²SCAN+rVV10", "program": "The DFT code and BoltzTraP2 26.3.1", "known_error": "In our tests on 28 metals, its plasma frequencies missed the measured ones by 13% in the median and were mostly too high, most of all in the magnets Fe and FeSn, at 1.7 and 2.6 times the measured."}, "notes": ["BoltzTraP2 interpolated the bands from 484 irreducible k-points. The sums over the Fermi surface are at 300 K, without spin–orbit coupling. The plasma frequency is Drude's, unscreened. All electrons are taken to have one mean free path λ, which isn't calculated. Correlations that make electrons heavier are left out.", "These are the figures of the magnetic order that is given, and can change much with that order.", "The remaining notes are on the crystal's structure and ground state.", "Without a U, r²SCAN+rVV10 can turn an insulating oxide or halide with moments into a metal.", "r²SCAN+rVV10 can give a metal moments that are too large, or that the real one lacks, and can choose the wrong order."], "caution": "Some of these results are doubtful; see the notes after them.", "values": {"plasma_frequency_eV": 1.46, "rms_fermi_velocity_1e5_m_per_s": 2.02, "resistivity_times_mean_free_path_1e-16_ohm_m2": 46.5, "lowest_plasma_frequency_eV": 0.04, "highest_plasma_frequency_eV": 2.52, "resistivity_times_mean_free_path_along_best_axis_1e-16_ohm_m2": 15.6, "resistivity_times_mean_free_path_along_worst_axis_1e-16_ohm_m2": null}, "structure": {"cell": {"a": 9.53, "b": 6.537, "c": 5.198, "beta": 103.86}, "sites": [["Na", "2a", 0, 0, 0], ["Hg", "4i", 0.3289, 0, 0.7278], ["F", "4i", 0.1196, 0, 0.692], ["F", "4i", 0.458, 0, 0.2322], ["F", "8j", 0.174, 0.1968, 0.2497]], "relaxed_in": "r²SCAN+rVV10", "starting_structure": "a calculated one from the Alexandria database"}, "ground_state": {"method": "r²SCAN+rVV10", "program": "dft", "energy_above_hull_meV_per_atom": 44, "magnetic_order": "antiferromagnetic", "kind_of_order_is_decided_in_this_method": false}, "notes_on_the_results": {"notes": ["The plasma frequency is 2.52 eV along b, 0.18 at 3° from a and 0.04 at 3° from the normal to the ab plane, with a root mean square of 1.46. On their own k-mesh, these sums have 0.29 states per eV and atom at the Fermi level.", "The resistivity times λ is 15.6 × 10⁻¹⁶ Ω m² along b, 3000 at 3° from a and 57000 at 3° from the normal to the ab plane, with a harmonic mean of 46.5. A product of over 999 isn't given as a value, since it is only rough, and the k-mesh's noise can make it far too low.", "A plasma frequency under 0.2 eV may be mostly the k-mesh's noise.", "Its free electrons move almost only along one direction. Such a metal often opens a gap by a Peierls distortion, which needs a larger cell or less symmetry than the relaxation allows.", "The remaining notes are on the crystal's structure and ground state.", "The magnetic order is undecided, since the lowest states are too close to rank with confidence.", "The ground state's Fermi level lies about 0.3 eV above a gap of about 1.4 eV, with 2 electrons between them for every 22 atoms."]}, "run_times": {"this_property": ["r²SCAN+rVV10 single point with band energies, 6 runs (22 atoms, 288 k-points, spin-polarised): from 25 s (bands at 78 k-points) to 91 s (bands at 320 k-points) on 16 vCPUs, summing to 5.0 min.", "BoltzTraP2, band interpolation and Boltzmann transport, 3 runs (22 atoms, 8 bands): from 3 s (78 irreducible k-points) to 3 s (484 irreducible k-points) on 4 vCPUs (AMD EPYC), summing to 9 s.", "Together these used 81 vCPU-minutes."]}}